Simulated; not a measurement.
{"material": "amorphous As₃₉Te₆₁", "family": "selector and phase-change alloys", "design": {"base": "Te", "second": "As", "second_percent": 39, "third": null, "third_percent": 0, "fourth": null, "fourth_percent": 0}, "nominal_atomic_percent": {"As": 39.0, "Te": 61.0}, "method": "One cell of this glass. A learned potential (a NEP) made a melt of about 100 atoms at 1400 K. The DFT code then cooled it on r²SCAN+rVV10's own forces, from 1200 to 300 K at 14 K/ps under 0.3 GPa, at Γ, with large-core PAW datasets, a cutoff of 300 eV, a smearing of 0.15 eV, steps of 12 fs and a loose convergence of the electrons. It then relaxed the atoms and the volume at 0 K, with its usual datasets. One cell's values scatter about the glass's. The load was chosen to bring six trial glasses near their measured densities when a learned potential cooled them. So fast a quench leaves more disorder than a real glass has, and the composition may really crystallise or unmix. The DFT code calculated the cells in r²SCAN+rVV10 at Γ, without spin. A cell counts as relaxed if no force is over 0.15 eV/Å. A learned potential proposes how the ions follow a strain or a field, and directions in which it slides are pinned. That can leave one cell's modulus a fifth too high. The moduli are Voigt's averages, an upper bound. Neighbours are counted within 0.4 Å of the sum of their covalent radii but not across four-membered rings, and their means are over the atoms. The mean bond length averages each kind of bond's median. The formation energy is from the elements' crystals, in the same build and at the same cutoff but on their own k-meshes, with no correction. The electrons' responses are plain r²SCAN's. ε∞ and the Born charges are by perturbation theory, on a shifted 2×2×2 mesh. The spectrum is the DFT code's, of independent electrons on a 2×2×2 mesh, with the empty bands raised by HSE06's shift. Tauc's line is fitted where α is 100,000 to 400,000 per cm. The index is at 1550 nm, from that spectrum alone. The index leaves out the defects' absorption, below the Tauc gap or under 0.25 eV in r²SCAN. From that cut up to the foot of the range of Tauc's fit, or to 0.2 eV above the cut if that is higher, ε₂ is capped by a curve of Tauc's form, (1 − cut/E)², which is scaled to meet the spectrum there, so that ε₂ falls to zero with no step. That shape is a choice. The cut, and the share of ε₂ that the cap keeps, are the whole glass's. A nearly gapless cell's index can be a fifth from the others'. The gap between a cell's HSE06 levels is left out where its gap at Γ in r²SCAN+rVV10 is under 0.25 eV, as such a cell may have a lower state with spin.", "check_against_measurements": "None of these values has been checked against measurements.", "atoms_in_the_cell": {"As": 40, "Te": 62}, "density_g_per_cm3": 5.281, "youngs_modulus_gpa": null, "mean_coordination": 2.431, "mean_bond_length_angstrom": 2.645, "formation_energy_ev_per_atom": 0.114, "refractive_index": 4.005, "tauc_gap_ev": 0.768, "bulk_modulus_gpa": null, "shear_modulus_gpa": null, "hse06_gap_between_levels_at_gamma_ev": null, "failures": ["It gave no response to a field. Its gap in r²SCAN is under 0.25 eV, at Γ or on a 2×2×2 mesh, which is too narrow for a response to a field."], "structure_relaxed_by_dft": {"cubic_cell_side_angstrom": 15.08, "positions_angstrom": {"As": [[13.672, 1.856, 0.127], [5.048, 10.148, 9.563], [12.832, 0.387, 8.345], [10.032, 10.724, 11.134], [3.82, 13.137, 1.273], [5.779, 3.715, 12.56], [5.54, 7.729, 9.448], [3.512, 6.276, 1.196], [10.99, 13.91, 11.083], [1.723, 5.71, 2.846], [5.778, 13.598, 14.907], [10.174, 12.383, 9.256], [2.967, 13.196, 5.052], [9.155, 13.603, 12.788], [12.521, 11.641, 9.207], [14.881, 6.687, 10.696], [4.833, 12.579, 3.466], [5.356, 2.219, 9.295], [12.89, 3.316, 10.66], [11.447, 2.385, 8.88], [6.411, 14.125, 6.002], [8.287, 13.066, 3.18], [7.764, 12.442, 0.81], [13.431, 9.244, 4.705], [13.83, 1.454, 6.268], [2.611, 2.198, 1.508], [11.295, 3.4, 12.544], [4.126, 15.007, 6.298], [0.742, 3.804, 1.573], [10.786, 0.813, 4.324], [14.3, 9.069, 10.347], [8.118, 5.953, 7.397], [6.33, 14.577, 3.584], [5.658, 8.26, 5.726], [1.542, 14.996, 3.997], [4.181, 10.204, 6.105], [7.185, 8.241, 7.662], [1.008, 11.986, 12.262], [1.183, 0.858, 6.282], [1.564, 9.72, 11.257]], "Te": [[11.77, 5.342, 4.826], [9.302, 6.532, 5.109], [3.536, 4.057, 14.94], [9.93, 10.185, 6.546], [11.821, 1.033, 13.565], [13.705, 12.663, 7.056], [6.044, 4.56, 6.536], [1.35, 3.507, 9.216], [11.856, 2.775, 2.104], [10.142, 14.624, 2.13], [12.146, 9.3, 8.089], [12.919, 8.985, 12.588], [7.69, 1.223, 6.839], [2.718, 9.882, 8.361], [0.435, 4.217, 12.702], [3.5, 10.654, 0.535], [3.945, 7.033, 12.599], [5.768, 6.319, 2.65], [8.7, 2.444, 4.558], [1.723, 6.263, 8.895], [14.197, 3.767, 7.398], [4.368, 10.157, 12.161], [10.898, 6.731, 1.316], [3.909, 14.09, 8.807], [12.478, 5.824, 9.982], [0.79, 13.235, 8.887], [7.232, 8.028, 11.453], [4.008, 2.661, 3.714], [6.463, 14.897, 9.656], [7.673, 11.666, 11.788], [7.418, 1.835, 13.383], [9.867, 14.124, 6.182], [9.616, 8.34, 10.049], [3.893, 6.34, 6.072], [6.807, 10.02, 1.001], [0.895, 1.621, 13.538], [13.959, 6.881, 5.68], [14.211, 3.135, 3.558], [9.727, 1.064, 10.424], [14.49, 9.399, 2.247], [14.474, 14.416, 0.708], [13.08, 4.826, 13.901], [6.235, 0.971, 0.634], [14.718, 0.448, 10.153], [0.874, 11.22, 14.806], [8.209, 9.349, 3.286], [7.089, 3.976, 10.288], [2.518, 8.945, 4.506], [3.772, 2.254, 11.412], [0.421, 10.438, 5.793], [3.456, 12.912, 12.138], [10.778, 9.323, 2.283], [1.408, 7.878, 13.182], [11.372, 11.962, 5.008], [13.009, 11.588, 13.534], [10.413, 12.014, 14.515], [7.381, 5.967, 14.037], [1.997, 3.319, 5.475], [14.829, 6.827, 1.448], [7.337, 4.543, 1.328], [10.048, 6.943, 13.822], [14.319, 13.867, 3.39]]}}, "notes_on_the_results": {"why_null": "Values of hse06_gap_between_levels_at_gamma_ev that aren't known to be sound are left out. Values of youngs_modulus_gpa, bulk_modulus_gpa and shear_modulus_gpa that aren't known to be sound are left out."}, "run_times": ["melt and quench on a learned NEP in LAMMPS, and an anneal on PET-MAD-S 1.6, of which only 4 hot melts are used here, 6 runs (98 to 102 atoms): 620 to 680 s each on 4 vCPUs (Intel Xeon).", "r²SCAN+rVV10 dynamics in the DFT code, for one of a quench's four stages, 16 runs (98 to 102 atoms): 126 to 223 s each on one H200.", "r²SCAN+rVV10 relaxation, 4 runs (98 to 102 atoms): 140 to 199 s each on 8 vCPUs (AMD EPYC).", "r²SCAN optical spectrum and HSE06 levels in the DFT code, 4 runs (98 to 102 atoms): 154 to 255 s each on 16 vCPUs (AMD EPYC).", "r²SCAN+rVV10 elastic constants in the DFT code, with the ions' moves proposed by the learned potential PET-MAD-S 1.6, 3 runs (98 to 102 atoms): 191 to 359 s each on 16 vCPUs (AMD EPYC, Intel Xeon).", "r²SCAN response to a field in the DFT code, 3 runs (98 to 102 atoms): 26 to 38 s each on one H100.", "r²SCAN+rVV10 force constants in the DFT code, along moves proposed by the learned potential PET-MAD-S 1.6, 3 runs (98 to 102 atoms): 180 to 412 s each on 16 vCPUs (AMD EPYC, Intel Xeon).", "elastic constants in the DFT code, with no result: 628 s on 16 vCPUs (Intel Xeon)."]}